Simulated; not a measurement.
{"material": "amorphous SiO₂/largely crystalline HfO₂ with an oxide layer of 75% Li and 25% W", "family": "dipole layers between amorphous silica and largely crystalline hafnia", "design": {"dopant": "Li", "codopant": "W", "share": 25}, "added_cations_1e14_per_cm2": {"Li": 5.44, "W": 1.81}, "method": "Learned potentials made this structure. NEP89 quenched the two films, and PET-MAD relaxed them, and then, with every mass set to 25 u, melted the middle of the stack at 5000 K, held it at 3200 K for 4.5 ps, cooled it to 1400 K in 9 ps and then to 100 K, and relaxed it. r²SCAN at 500 eV (PAW, Γ point, dipole correction) then relaxed it for up to 12 steps, towards 0.12 eV/Å. Atoms tagged 0 stayed where the potentials put them, and those tagged 2 moved as one body. The undoped stacks' and crystalline oxides' values were calculated beforehand in the DFT code, with the same PAW files. A threshold shift is the vacuum step of a blank, which is the same stack with a layer of HfO₂, less this stack's.", "check_against_measurements": "This method missed its check: for six elements, differences between mean shifts were 0.32 V off, where 0.25 was allowed and predicting no change gives 0.44. That supports a large change's direction, and not its size. The other quantities are unchecked. No measured shift was compared for Li. No measured shift was compared for W.", "limits": "There is no silicon channel, gate metal or fixed charge, and the layer was put at the interface by hand. The potentials have no explicit long-range electrostatics. PET-MAD's energies favour large dipoles more than r²SCAN's do, so it probably exaggerates differences between layers. The slab's free faces can set its gap. The melt's height is fixed by an assumed volume for each oxide, which the added thickness mostly repeats.", "note": "This is one small glass. Its step scatters from glass to glass by 0.6 to 1.2 V, depending on the layer, so only the mean of many is a prediction. A state's shares are as the DFT code divides it among the atoms, and another division would give other shares.", "zero_of_the_shifts": "The blank only adds HfO₂ to HfO₂, which should shift nothing, yet its vacuum step lies 0.26 ± 0.05 V from that of the stack with no layer, for an unknown cause. So the zero of these shifts is unsure by about that much, and those from the blank were mostly more negative than the measured ones.", "threshold_shift_of_all_cells_V": {"mean": -0.741, "standard_error": 0.079, "cells": 127, "mean_from_the_stack_with_no_layer": -0.474}, "r2SCAN": {"vacuum_step_hafnia_less_silica_eV": -1.017, "slab_gap_eV": 3.848, "highest_filled_state_shares": {"O": 0.92, "Si": 0.06, "Hf": 0.0, "Li": 0.02, "W": 0.0}, "lowest_empty_state_shares": {"O": 0.41, "Si": 0.01, "Hf": 0.04, "Li": 0.02, "W": 0.52}, "threshold_shift_V": -0.037, "largest_force_left_eV_per_angstrom": 0.168, "dopants": {"Li": {"effective_coordination_number": 2.88, "oxygen_bond_angstrom": 1.918, "share_of_its_oxygens_on_Si": 0.2, "share_of_its_oxygens_on_Hf": 0.67}, "W": {"effective_coordination_number": 3.97, "oxygen_bond_angstrom": 1.796, "share_of_its_oxygens_on_Si": 0.12, "share_of_its_oxygens_on_Hf": 0.38}}, "Si_O_Si_bridges": 46, "oxygens_on_one_Si": 4, "O_O_bonds": 0}, "structure_from_the_learned_potentials": {"cell_angstrom": [10.5, 10.5, 28.0], "elements": "O Si O O O Si Si Si Si O O Si O O Si O O Si O O O Si O O O O O Si Si Si O O O O O Si O Si O Si O O O Si Si O O O Si Si O O Si O Si O O O O O O Si O O Si O O O O O O Si Hf O O Hf O Hf O Hf O O Hf O Hf O O O O O Hf Hf Hf O O Hf O O O Hf O Hf O Hf O O O O Hf Hf Hf Hf O Hf O O O Hf O O O O O Hf O Hf O O O O Hf O O O O Hf O O O O O Hf O O Li O O Li O Li O O O W Li O W O Li O Li", "tags": "00010110100001111010110111100011010001011100000110011110100001100101011122221121112222111111222122112222111122111222211221212211111221112122221111111111111111111", "positions_angstrom": [[9.705, 2.914, 5.138], [5.353, 4.503, 6.548], [2.316, 9.972, 5.662], [6.143, 3.592, 10.418], [0.91, 6.389, 7.478], [9.045, 6.268, 11.906], [6.694, 9.62, 10.826], [0.956, 6.766, 5.879], [1.463, 7.159, 11.53], [6.154, 0.969, 7.744], [7.594, 1.298, 5.576], [10.492, 2.656, 8.288], [0.578, 3.699, 7.192], [7.49, 8.703, 9.77], [4.838, 2.673, 10.779], [1.455, 7.23, 9.897], [1.767, 10.113, 10.26], [9.18, 1.547, 5.914], [5.458, 10.183, 9.962], [6.654, 5.392, 6.169], [1.114, 3.61, 11.569], [1.565, 10.041, 11.911], [1.204, 1.643, 8.666], [10.392, 10.084, 12.146], [5.316, 7.005, 13.757], [5.79, 0.78, 14.99], [7.849, 6.824, 12.872], [7.882, 5.614, 7.174], [3.874, 9.891, 6.199], [2.011, 6.292, 8.664], [0.007, 6.877, 12.245], [6.324, 6.234, 9.801], [5.508, 2.968, 6.031], [2.393, 5.864, 11.878], [10.183, 0.298, 5.565], [0.75, 9.684, 6.128], [4.953, 0.424, 5.496], [7.629, 7.166, 9.43], [9.308, 1.839, 7.513], [2.359, 4.499, 11.003], [9.795, 0.267, 9.726], [3.684, 3.661, 11.307], [0.666, 5.363, 5.056], [6.073, 1.426, 6.178], [3.725, 6.947, 6.361], [9.153, 5.271, 6.33], [5.13, 4.514, 8.169], [2.228, 4.85, 9.413], [10.03, 3.437, 11.204], [10.303, 4.247, 5.871], [4.221, 5.457, 5.904], [9.928, 3.454, 9.592], [0.8, 0.116, 9.091], [7.778, 0.178, 11.405], [6.307, 4.695, 9.259], [3.804, 10.355, 7.763], [9.488, 2.036, 11.751], [2.442, 7.147, 5.425], [4.506, 8.368, 6.124], [0.769, 9.697, 7.761], [0.193, 8.203, 5.662], [6.621, 7.919, 13.388], [5.255, 1.748, 12.063], [7.91, 7.113, 7.825], [4.909, 0.551, 8.713], [2.014, 8.484, 12.234], [7.689, 4.542, 8.396], [4.33, 1.868, 9.482], [3.37, 6.848, 7.958], [0.956, 3.411, 17.133], [8.827, 6.56, 10.333], [9.362, 0.481, 11.278], [0.907, 6.499, 22.506], [0.898, 2.496, 20.938], [0.906, 5.022, 21.122], [4.404, 1.245, 22.518], [6.258, 3.455, 14.108], [2.484, 9.912, 17.213], [2.656, 5.348, 22.938], [0.95, 2.251, 18.882], [3.618, 2.635, 14.359], [1.409, 0.98, 16.489], [6.154, 3.908, 21.412], [6.156, 0.096, 22.944], [0.903, 1.241, 22.518], [7.902, 10.275, 21.124], [4.375, 0.325, 17.461], [0.262, 2.586, 14.342], [2.332, 0.631, 12.7], [9.598, 8.918, 19.382], [5.854, 4.911, 17.782], [4.383, 2.024, 18.722], [7.905, 6.497, 22.508], [4.401, 7.745, 20.93], [0.904, 10.277, 21.116], [9.795, 4.878, 17.299], [2.653, 2.538, 22.892], [7.9, 2.498, 20.932], [2.526, 1.012, 18.922], [6.179, 10.165, 16.697], [6.157, 7.788, 22.886], [7.904, 1.246, 22.516], [4.406, 10.273, 21.129], [2.654, 3.906, 21.416], [9.78, 3.71, 19.282], [2.661, 3.598, 19.244], [2.706, 8.614, 19.002], [3.962, 5.988, 18.141], [6.154, 9.16, 21.414], [9.654, 9.162, 21.402], [4.288, 7.122, 15.492], [2.643, 4.664, 17.303], [6.355, 6.526, 18.891], [4.405, 6.492, 22.513], [2.648, 7.79, 22.883], [9.647, 2.542, 22.894], [7.9, 7.748, 20.923], [0.636, 7.651, 18.755], [9.461, 0.318, 15.423], [9.656, 5.353, 22.936], [4.404, 5.021, 21.123], [6.053, 3.411, 19.308], [9.655, 7.793, 22.873], [4.624, 7.748, 18.84], [4.401, 2.494, 20.933], [2.653, 9.159, 21.408], [1.148, 5.872, 17.977], [0.691, 8.93, 17.306], [7.776, 4.404, 17.7], [9.042, 2.823, 16.546], [7.85, 7.96, 18.789], [9.656, 0.098, 22.934], [6.155, 5.346, 22.936], [9.746, 1.254, 18.447], [5.221, 8.32, 16.974], [8.05, 2.554, 18.632], [2.65, 0.096, 22.937], [5.687, 5.703, 16.009], [7.904, 5.025, 21.121], [0.907, 7.747, 20.919], [6.152, 2.539, 22.887], [9.653, 3.91, 21.417], [6.66, 1.266, 17.917], [6.123, 9.081, 19.336], [1.065, 6.392, 15.13], [4.348, 3.406, 17.273], [7.91, 9.235, 17.241], [9.617, 10.022, 17.794], [3.028, 8.712, 15.752], [6.24, 5.305, 14.304], [10.027, 5.433, 15.478], [6.174, 8.758, 12.067], [2.81, 5.761, 15.602], [10.359, 1.753, 15.841], [9.699, 4.21, 14.16], [7.038, 8.794, 14.649], [5.197, 2.095, 13.907], [9.215, 4.615, 12.043], [8.678, 9.08, 15.417], [9.3, 6.673, 18.214], [1.937, 2.22, 13.376]]}, "structure_after_r2SCAN": {"cell_angstrom": [10.5, 10.5, 28.0], "elements": "O Si O O O Si Si Si Si O O Si O O Si O O Si O O O Si O O O O O Si Si Si O O O O O Si O Si O Si O O O Si Si O O O Si Si O O Si O Si O O O O O O Si O O Si O O O O O O Si Hf O O Hf O Hf O Hf O O Hf O Hf O O O O O Hf Hf Hf O O Hf O O O Hf O Hf O Hf O O O O Hf Hf Hf Hf O Hf O O O Hf O O O O O Hf O Hf O O O O Hf O O O O Hf O O O O O Hf O O Li O O Li O Li O O O W Li O W O Li O Li", "tags": "00010110100001111010110111100011010001011100000110011110100001100101011122221121112222111111222122112222111122111222211221212211111221112122221111111111111111111", "positions_angstrom": [[9.705, 2.914, 5.138], [5.353, 4.503, 6.548], [2.316, 9.972, 5.662], [6.148, 3.586, 10.402], [0.91, 6.389, 7.478], [9.122, 6.199, 11.841], [6.724, 9.597, 10.812], [0.956, 6.766, 5.879], [1.514, 7.138, 11.516], [6.154, 0.969, 7.744], [7.594, 1.298, 5.576], [10.492, 2.656, 8.288], [0.578, 3.699, 7.192], [7.529, 8.7, 9.753], [4.852, 2.652, 10.747], [1.461, 7.222, 9.892], [1.823, 10.099, 10.218], [9.18, 1.547, 5.914], [5.5, 10.187, 9.945], [6.654, 5.392, 6.169], [1.121, 3.61, 11.511], [1.676, 10.026, 11.873], [1.204, 1.643, 8.666], [10.51, 10.107, 12.14], [5.442, 6.736, 13.591], [5.954, 0.503, 14.766], [7.927, 6.76, 12.784], [7.882, 5.614, 7.174], [3.874, 9.891, 6.199], [2.011, 6.292, 8.664], [0.072, 6.802, 12.236], [6.372, 6.228, 9.827], [5.508, 2.968, 6.031], [2.444, 5.839, 11.864], [10.183, 0.298, 5.565], [0.75, 9.684, 6.128], [4.953, 0.424, 5.496], [7.672, 7.162, 9.43], [9.308, 1.839, 7.513], [2.385, 4.473, 10.982], [9.82, 0.238, 9.736], [3.707, 3.633, 11.298], [0.666, 5.363, 5.056], [6.073, 1.426, 6.178], [3.725, 6.947, 6.361], [9.153, 5.271, 6.33], [5.13, 4.514, 8.169], [2.249, 4.848, 9.396], [10.047, 3.403, 11.174], [10.303, 4.247, 5.871], [4.221, 5.457, 5.904], [9.912, 3.448, 9.569], [0.819, 0.111, 9.089], [7.839, 0.087, 11.46], [6.312, 4.699, 9.258], [3.804, 10.355, 7.763], [9.49, 2.013, 11.732], [2.442, 7.147, 5.425], [4.506, 8.368, 6.124], [0.769, 9.697, 7.761], [0.193, 8.203, 5.662], [6.645, 7.764, 13.25], [5.345, 1.663, 11.945], [7.91, 7.113, 7.825], [4.909, 0.551, 8.713], [2.065, 8.459, 12.201], [7.689, 4.542, 8.396], [4.319, 1.87, 9.449], [3.37, 6.848, 7.958], [1.232, 2.902, 16.825], [8.912, 6.563, 10.281], [9.415, 0.443, 11.295], [1.173, 5.928, 22.221], [1.164, 1.925, 20.653], [1.172, 4.451, 20.837], [4.67, 0.674, 22.233], [6.727, 3.154, 13.951], [2.732, 9.451, 16.914], [2.922, 4.777, 22.653], [1.232, 1.802, 18.602], [3.966, 2.574, 14.304], [1.725, 0.442, 16.005], [6.42, 3.337, 21.127], [6.422, -0.475, 22.659], [1.169, 0.67, 22.233], [8.168, 9.704, 20.839], [4.671, -0.154, 17.205], [0.367, 2.095, 14.199], [2.546, 0.57, 12.615], [9.852, 8.404, 19.09], [6.091, 4.433, 17.47], [4.608, 1.536, 18.432], [8.171, 5.926, 22.224], [4.667, 7.174, 20.645], [1.17, 9.706, 20.831], [10.053, 4.387, 17.005], [2.919, 1.967, 22.607], [8.166, 1.927, 20.647], [2.756, 0.511, 18.579], [6.458, 9.654, 16.358], [6.423, 7.217, 22.601], [8.17, 0.675, 22.231], [4.672, 9.702, 20.844], [2.92, 3.335, 21.131], [10.036, 3.124, 18.993], [2.94, 3.082, 18.95], [2.954, 8.115, 18.745], [4.2, 5.596, 17.633], [6.42, 8.588, 21.129], [9.92, 8.591, 21.117], [4.452, 6.6, 15.344], [2.872, 4.166, 16.954], [6.553, 6.005, 18.638], [4.671, 5.921, 22.228], [2.914, 7.22, 22.598], [9.913, 1.971, 22.609], [8.166, 7.176, 20.638], [0.909, 7.156, 18.46], [9.599, -0.222, 15.216], [9.922, 4.782, 22.651], [4.67, 4.45, 20.838], [6.323, 2.85, 18.986], [9.921, 7.222, 22.588], [4.883, 7.278, 18.557], [4.667, 1.923, 20.648], [2.919, 8.588, 21.123], [1.414, 5.347, 17.717], [0.962, 8.447, 17.028], [8.021, 3.982, 17.472], [9.243, 2.408, 16.278], [8.111, 7.406, 18.51], [9.922, -0.473, 22.649], [6.421, 4.775, 22.652], [10.172, 0.751, 17.864], [5.472, 7.843, 16.716], [8.278, 2.101, 18.275], [2.916, -0.475, 22.652], [6.016, 5.249, 15.712], [8.17, 4.454, 20.836], [1.173, 7.176, 20.634], [6.418, 1.968, 22.602], [9.919, 3.339, 21.132], [7.076, 0.728, 17.521], [6.398, 8.555, 19.066], [1.229, 5.649, 14.512], [4.603, 2.934, 17.0], [8.151, 8.631, 16.948], [9.848, 9.459, 17.46], [3.294, 8.227, 15.49], [6.585, 5.062, 13.992], [10.136, 4.937, 15.185], [6.164, 8.674, 11.998], [2.963, 5.226, 15.256], [10.55, 1.17, 15.677], [9.373, 3.446, 14.246], [7.102, 8.62, 14.516], [5.488, 1.924, 13.792], [9.193, 4.562, 11.957], [8.871, 8.535, 15.159], [9.584, 6.159, 17.947], [2.206, 1.965, 13.629]]}, "run_times": ["melt and quench of 2 cells with the learned potential PET-MAD, 64 runs (161 atoms): 2,930 to 5,419 s each on 4 vCPUs (AMD EPYC, Intel Xeon).", "r²SCAN relaxation, 127 runs (161 atoms): 95 to 744 s each on 16 vCPUs (AMD EPYC, Intel Xeon).", "HSE06 single point, 4 runs (161 atoms): 447 to 603 s each on 16 vCPUs (AMD EPYC, Intel Xeon)."]}